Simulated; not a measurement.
{"formula": "La3Pt4", "space_group": "R-3", "property": "surface energy and work function", "of": {"face": "(1 4 -5 0)", "termination": "Pt, with La at 0.12 Å beneath it as cut"}, "method": {"name": "r²SCAN on a slab", "program": "dft", "known_error": "In our r²SCAN tests, work functions were 0.2 eV too low on average and up to 0.7 (37 faces of 16 crystals), and five elements' mean surface energies within 21% of measurement; compounds' are untested."}, "notes": ["The surface stress is rough: in our test on one face of a metal, it went from 0.8 to 1.9 N/m with the mesh and the thickness.", "The slab is bare and stoichiometric. A learned potential (PET-OMat) chose its cut and starting positions, from which r²SCAN relaxed it. A reconstruction may have been missed, and no other thickness was tried.", "The values leave out spin–orbit coupling."], "values": {"surface_energy_J_per_m2": 0.95, "work_function_eV": 3.05, "tensile_surface_stress_averaged_over_directions_N_per_m": 1.2, "outer_atoms_move_out_from_slab_middle_A": {"Pt": -0.3}}, "structure": {"cell": {"a": 13.935, "c": 5.828}, "sites": [["La", "18f", 0.0419, 0.2085, 0.2413], ["Pt", "3a", 0, 0, 0], ["Pt", "3b", 0, 0, 0.5], ["Pt", "18f", 0.0545, 0.4452, 0.3876]], "relaxed_in": "r²SCAN", "starting_structure": "a calculated one from the Materials Project", "slab": {"atoms": 56, "thickness_A": 10.5, "surface_cell": {"a": 5.83, "b": 21.37, "gamma": 84.8}}}, "ground_state": {"method": "r²SCAN", "program": "dft", "energy_above_hull_meV_per_atom": 0, "magnetic_order": "none"}, "notes_on_the_results": {"notes": ["The cut breaks 22.6 La–Pt (2.95 to 3.42 Å), 4.8 La–La (3.64 to 3.87 Å) and 4.8 Pt–Pt (2.95 to 3.04 Å) bonds per nm², for the two new faces together."]}, "run_times": {"this_property": ["The learned potential PET-OMat, first guess at the structure, which DFT may not use (14 atoms): 7 s on 4 vCPUs (AMD EPYC).", "The learned potential PET-OMat, screening and relaxations of candidate slabs, 3 runs (at most 112 atoms): from 70 s (1 face) to 4.6 min (13 faces) on 16 vCPUs (AMD EPYC), summing to 7.0 min.", "r²SCAN relaxation in a fixed cell, 6 runs (cell with vacuum): from 62 s (28 atoms, 35 k-points, 6 steps) to 3.5 min (56 atoms, 15 k-points, 5 steps) on 16 vCPUs (AMD EPYC), summing to 11 min.", "r²SCAN single point, 10 runs: from 60 s (28 atoms, 70 k-points, cell with vacuum) to 2.5 min (56 atoms, 28 k-points, cell with vacuum) on 16 vCPUs (AMD EPYC), summing to 16 min.", "Together these used 9.0 vCPU-hours.", "These runs were for 6 cuts of its faces together."]}}